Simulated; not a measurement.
{"formula": "SrFe3Ge2", "space_group": "P6_3/mmc", "property": "relaxed structure and formation energy", "method": {"name": "r²SCAN", "program": "dft", "known_error": "On magnetic metals in our tests, it missed measured formation enthalpies by 0.08 eV per atom and volumes by 2% on average. Its competing phases and elements may have used any of our builds. Put on one zero, their energies agreed within 0.13 meV per atom in nine of ten, but about one magnetic run in fifty ended in another state."}, "notes": ["A learned potential took the relaxation's first steps, and DFT finished it. No distortion of lower symmetry was looked for, except any that an order of spins or orbitals brings, so the crystal may be unstable against one.", "The hull is built from a list of measured and predicted phases of these elements, in the same method. Most of those were relaxed by a learned potential and then loosely by DFT, which in a few left the potential's cell as it was.", "In our tests the cohesive energies of 22 transition metals missed by 0.4 eV per atom on average, and a compound carries its elements' errors in proportion.", "The states at the Fermi level are averaged over about 0.1 eV.", "A label such as Fe1 counts that element's sites, in the structure's order.", "Our list of phases has no other structure of this formula, so none was compared.", "r²SCAN puts the magnetic metals Cr, Fe and Co too low in energy beside many of their compounds, so one that has been made can seem unstable, most of all where that element is among its competing phases. In our tests, the formation energies of CoSb, Co₂P, Zr₂Co, HfCo₂, FeGe, FeSi and Cr₃Si lay about 0.1 to 0.2 eV per atom above measured ones, but those of Pt's alloys with Cr or Fe (CrPt₃, FePt, FePt₃ and Fe₃Pt) lay about as far below.", "r²SCAN can give a metal moments that are too large, or that the real one lacks, and can choose the wrong order."], "caution": "Some of these results are doubtful; see the notes after them.", "structure": {"cell": {"a": 4.072, "c": 14.808}, "sites": [["Sr", "2b", 0, 0, 0.25], ["Fe", "2a", 0, 0, 0], ["Fe", "4f", "1/3", "2/3", 0.0641], ["Ge", "4f", "1/3", "2/3", 0.6007]], "relaxed_in": "r²SCAN", "before_relaxation": {"source": "a calculated one from the Alexandria database", "space_group": "P6_3/mmc", "cell": {"a": 4.051, "c": 14.722}, "sites": [["Sr", "2b", 0, 0, 0.25], ["Fe", "2a", 0, 0, 0], ["Fe", "4f", "1/3", "2/3", 0.0602], ["Ge", "4f", "1/3", "2/3", 0.6037]]}}, "values": {"formation_energy_eV_per_atom": -0.238, "energy_above_hull_meV_per_atom": 61, "cohesive_energy_eV_per_atom": 4.16, "band_gap_eV": 0.0, "states_at_fermi_level_per_eV_per_atom": 0.55, "unenhanced_sommerfeld_coefficient_mJ_per_K2_per_mol_of_atoms": 1.29, "density_g_per_cm3": 6.26, "volume_Å3_per_atom": 17.72, "magnetic_order": "antiferromagnetic", "kind_of_order_is_decided_in_this_method": false, "net_moment_μB_per_formula_unit": 0.0, "dimensions_of_bonding": 3, "is_polar": false, "nearest_neighbours_Å": {"Fe–Ge": 2.41, "Fe–Fe": 2.54, "Sr–Ge": 3.23}, "neighbours": {"Sr": "6 Ge at 3.23 Å, 8 Fe (6 at 3.62 and 2 at 3.70 Å) and 6 Sr at 4.07 Å", "Fe1": "6 Fe at 2.54 Å and 6 Ge at 2.78 Å", "Fe2": "4 Ge (3 at 2.41 and 1 at 2.44 Å), 3 Fe at 2.54 Å and 3 Sr at 3.62 Å [3 more Fe at 3.02 Å]", "Ge": "7 Fe (3 at 2.41, 1 at 2.44 and 3 at 2.78 Å) and 3 Sr at 3.23 Å"}, "shortest_distances_of_other_pairs_Å": {"Ge–Ge": 3.8}, "lowest_mixture_of_other_formulas": [{"formula": "Fe9Ge", "space_group": "C2/m", "share_of_atoms": 0.556, "formation_energy_eV_per_atom": -0.05, "structure_is_by_analogy": true}, {"formula": "SrGe2", "space_group": "P-3m1", "share_of_atoms": 0.333, "formation_energy_eV_per_atom": -0.572, "structure_is_from": "the Materials Project"}, {"formula": "SrGe", "space_group": "Cmcm", "share_of_atoms": 0.111, "formation_energy_eV_per_atom": -0.721, "structure_is_from": "the Materials Project"}], "energy_above_that_mixture_meV_per_atom": 61}, "notes_on_the_results": {"notes": ["The formation energy is relative to fcc Sr (ferromagnetic in r²SCAN, unlike the real metal; the moments lower that metal by about 8 meV per Sr atom), ferromagnetic bcc Fe and diamond Ge.", "The relaxed crystal is itself among the listed phases, one built by analogy with a form of SrNi₃Ge₂.", "The magnetic order is undecided, since the lowest states are too close to rank with confidence."]}, "run_times": {"relaxation_and_ground_state": ["The learned potential PET-OMat, first guess at the structure, which DFT may not use (12 atoms): 7 s on 4 vCPUs (AMD EPYC).", "r²SCAN single point, 11 runs (12 atoms): from 11 s (300 k-points, light settings) to 36 s (243 k-points, spin-polarised, light settings) on 4 vCPUs (AMD EPYC), summing to 4.7 min.", "r²SCAN single point, 25 runs (spin-polarised): from 8 s (12 atoms, 300 k-points, light settings) to 1.8 min (48 atoms, 144 k-points) on 16 vCPUs (AMD EPYC), summing to 9.5 min.", "r²SCAN relaxation, 5 runs (spin-polarised): from 27 s (12 atoms, 243 k-points, 11 steps) to 91 s (48 atoms, 48 k-points, 7 steps) on 16 vCPUs (AMD EPYC), summing to 3.5 min.", "r²SCAN single point with band energies (12 atoms, 576 k-points, bands at 155 k-points, spin-polarised): 39 s on 16 vCPUs (AMD EPYC).", "Together these used 3.9 vCPU-hours."]}}